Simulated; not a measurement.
{"formula": "ScB9N", "space_group": "R-3m", "property": "dilute substitutional solute", "of": {"solute": "Co"}, "method": {"name": "r²SCAN supercell, relaxed in a fixed cell and corrected for its strain", "program": "dft", "known_error": "In pure non-magnetic metals, plain r²SCAN missed 22 measured heats of solution by 0.13 eV on average and up to 0.5, 32 changes of volume by 0.6 Å³ and up to 3.8, with transition metals' the worst, and 18 bindings with a vacancy by 0.07 eV and up to 0.2, and all three heats at saturation were 0.3 to 0.7 eV too high; no compound was checked."}, "notes": ["One atom of Co took the place of one of Sc or B or N in a supercell of 88 atoms that repeats every 9.2 Å, and the atoms were relaxed in the fixed cell. Each of five unlike sites was calculated.", "An element's sites are numbered in the order in which the structure lists them."], "caution": "Some of these results are doubtful; see the notes after them.", "values": {"replaces": "Sc", "heat_of_solution_from_its_element_eV": 0.31, "chemical_potential_of_the_replaced_atom_for_that_heat_from_its_element_eV": -3.3, "heat_of_solution_at_saturation_eV": 0.91, "change_of_volume_Å3_per_solute_atom": -1.2, "solute_moment_μB": 1.8}, "structure": {"cell": {"a": 5.455, "c": 20.23}, "sites": [["Sc", "6c", 0, 0, 0.1967], ["B", "18h", 0.1081, 0.8919, 0.0678], ["B", "18h", 0.1086, 0.8914, 0.5351], ["B", "18h", 0.1565, 0.8435, 0.6816], ["N", "6c", 0, 0, 0.3043]], "relaxed_in": "r²SCAN", "starting_structure": "a guess, made by putting other elements into another crystal's structure, and relaxing or resizing it with learned potentials"}, "ground_state": {"method": "r²SCAN", "program": "dft", "energy_above_hull_meV_per_atom": 0, "magnetic_order": "none"}, "notes_on_the_results": {"notes": ["Its heat of solution on Sc is 0.31 eV, counted from ferromagnetic fcc Co (space group Fm-3m, lower in r²SCAN than its usual form). That is for the growth of the host that favours the solute most, with a chemical potential, counted from the element at 0 K, of −3.30 eV for Sc, in equilibrium with elemental B and solid BN from the Materials Project. The heat would be 2.44 eV on B1, 2.98 eV on B2, 3.26 eV on B3 and 4.60 eV on N, in the growth that favours each. So those differences needn't be site preferences. The Co prefers the site of Sc to that of B1 by 2.23 eV where the host is grown poorest in Sc, the site of Sc to that of B1 by 1.34 eV where it is poorest in B, and the site of Sc to that of B1 by 1.56 eV where it is poorest in N. At saturation the heat on Sc is 0.91 eV, with chemical potentials, counted from the elements at 0 K, of −0.60 eV for Co and −3.30 eV for Sc, in equilibrium with elemental B, solid BN from the Materials Project and solid ScCoB₄ from the Materials Project. The higher the heat at saturation, the less dissolves. r²SCAN puts the magnetic metal Co too low in energy beside many of its compounds, so a heat that is counted from it may be some tenths of an eV too high, above all where the solute loses its moment.", "With the Co on Sc, relaxing moves the nearest atoms: 1 N by 0.11 Å inwards; 3 B by 0.04 Å inwards. The Co ends 0.54 Å off the site, and as nearest neighbours has 1 N at 2.19 Å and 4 B at 2.24 to 2.43 Å. By the cell's stress and the host's bulk modulus, each atom of Co would shrink the crystal by 1.2 Å³, or 15% of a mean atom's volume. The Co has a moment of 1.81 μB. A real solute's may fluctuate or be screened, which this calculation can't show, and its size and heat depend on it. The cell has a net moment of 1.96 μB, along the solute's.", "On B1 the Co would change the volume by +7.1 Å³, has next to no moment, and has 6 B at 1.77 to 2.00 Å. On B2 it would change the volume by +8.3 Å³, has a moment of 0.86 μB, and has 5 B at 1.81 to 1.98 Å. On B3 it would change the volume by +8.0 Å³, has a moment of 0.71 μB, and has 1 N at 1.78 Å and 5 B at 1.93 to 2.02 Å. On N it would change the volume by +11.0 Å³, has next to no moment, and has 3 B at 1.79 Å.", "No site between the atoms was calculated. Each cell was relaxed again after the Co had been pushed 0.3 Å off its place, so that no symmetry could hold it. That lowered the cell's energy by 0.49 eV for the lone Co on Sc, and the results above are for that form. A lower form may still have been missed. Zero-point motion and the entropy of vibrations are left out."]}, "run_times": {"this_property": ["Choice of a supercell: 2 s on 16 vCPUs (AMD EPYC).", "r²SCAN single point, 15 runs: from 11 s (22 atoms, 972 k-points) to 13 min (88 atoms, 243 k-points, spin-polarised) on 16 vCPUs, summing to 43 min.", "r²SCAN relaxation in a fixed cell, 23 runs (88 atoms, 3×3×3 k-mesh): from 19 s (5 steps) to 5.2 min (spin-polarised, 9 steps) on 16 vCPUs, summing to 35 min.", "Together these used 21 vCPU-hours.", "Its runs, timed or not, include those on the perfect crystal, but not any shared ones behind its elements' energies and its competing phases."]}}